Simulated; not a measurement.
{"property": "XPS core-level shifts at a defect", "host": "germanium", "formula": "Ge", "space_group": "Fd-3m", "defect": "Ga on a site of Ge next to N on a site of Ge", "symbol": "Ga_Ge–N_Ge(0)", "charge": 0, "series": ["Core-level shifts of Ga in germanium", "Core-level shifts of N in germanium", "Core-level shifts of the host's atoms around a guest on a site of Ge next to N on a site of Ge in germanium"], "method": "Every value is calculated by DFT, and not measured, in the plane-wave PAW program VASP 6.6.1. The cell has 216 sites, on the measured lattice (at 298 K, doi:10.1107/S0021889875010965), with one mean-value k-point, a cutoff of 410 eV, a finer grid for the density than usual and the PAW files Ga_d_GW, Ge_GW and N. The Ge that gets a hole has Ge_d_GW instead, whose d shell is in the valence, both with the hole and without, but not in the relaxation or the table of atoms. The start is the lowest state of this charge in an earlier search of many sites, shapes and spins, in r²SCAN and HSE06. Its relaxation is in the meta-GGA r²SCAN, as a closed shell. That state's bonds, charges and core levels are used to choose at most three atoms, within 5.5 Å of the defect. On that structure, r²SCAN, the screened hybrid HSE06 and the GGA PBEsol give each one's binding energy as the difference of two total energies (ΔSCF), without and with a whole core hole. Its electron leaves the cell, the valence electrons relax, and the atoms and the other core electrons are held. The hole has no spin, and there is no spin–orbit coupling. Such an energy holds a constant of the PAW file, so only its shift is given, from a reference in the same supercell. Our own code aligns each cell with the perfect one by its far atoms' core levels, and takes out the potential of a charged defect's images, as Kumagai and Oba's point charges (Phys. Rev. B 89, 195205) in the crystal's calculated static permittivity. Bader charges are from critic2, with the smooth valence density summed in the whole density's basins, so they can differ from all-electron ones. The warm-ups start from neutral atoms' density, which in a charged cell draws a harmless warning from VASP's mixer (BRMIX).", "definitions": "A positive shift is to a higher binding energy. It's that between two peaks of one sample, with one Fermi level, in the limit of few defects. A defect that moves the Fermi level also moves all the peaks together, which isn't counted. A charged defect's own potential is counted, with no screening by free carriers or by a nearby defect of the other sign. The initial-state part is from the Kohn–Sham core level in the ground state, and the screening part is the rest, which is negative where the electrons screen the hole better than at the reference. The final state is the one that an SCF with a closed shell reached, and there are no satellites, widths or intensities. Few atoms lie beside a dilute defect, so a shift doesn't show that its peak could be seen. A small v is a vacancy.", "lab_check": "This method missed its lab check, whose mark was a mean miss of 25%. On 36 shifts of a host's atom with one or two known bonds changed, r²SCAN's mean miss was 0.63 eV, or 56% of the measured shifts' mean size (59% in HSE06 and 52% in PBEsol). Of the 34 that were measured at 0.3 eV or more, it gave 33 the right sign and 1 almost no shift, but it gave the smaller shift of Si–H in silicon the wrong sign. All are lines of O, C, Si, Ge or As, so no metal's line was checked, and none was measured at a lone defect in a bulk crystal. They are of the same bond at a surface, at an interface or in a film, where its strain, screening and charge differ. Our shift was too large in 13 of the 14 where our defect was charged (mostly O–H), and too small in 15 of the 22 where it was neutral. On 6 shifts between two forms of a guest, mostly in heavily doped or implanted samples, r²SCAN's mean miss was 2.55 eV (89%), with every sign right. Most of that miss is from two shifts in SiO₂ between forms of opposite charge, which it made about 2.5 times too large.", "known_error": "In our tests in r²SCAN, a cell about twice as large moved 35 shifts at 16 charged defects by a mean 0.02 eV (1.5% of their mean size) and at most 0.08, and 12 shifts at 6 neutral ones by a mean 0.04 eV (6%) and at most 0.15, at a deep defect in silicon. A cutoff of 600 eV with harder PAW files for the light elements moved 20 shifts by a mean 0.01 eV (0.7%). Like atoms' core levels in the perfect cells differ by up to 0.04 eV, and mostly by under 0.01, so a shift of under 0.1 eV means little. Searching 61 defects again, with three times the random moves, found a lower state at 7 of their 183 stable charges (4%).", "notes": ["With one k-point, atoms that should be alike beside a deep defect in silicon can differ in their places and shifts, and the most shifted of them is the one given. This host's narrow gap probably gives it the same error."], "lines": [{"line": "Ga 2p", "atom": "Ga1", "which": "the defect's own Ga", "neighbours_in_r²SCAN": "1 N at 2.18 Å and 3 Ge at 2.48 to 2.49 Å", "Bader_charge_in_r²SCAN_e": 0.61, "against": "the line of Ga_Ge(-1) in the same crystal", "note": "With the hole the lowest empty level lies only 0.06 eV in PBEsol above the highest filled one, at this k-point. So some charge may have fallen towards that hole, or another final state may lie close by, and this shift is less sure.", "shift_eV": {"r²SCAN": 0.8, "HSE06": 0.84, "PBEsol": 0.7}, "agreement_between_methods": "The three methods agree on the sign. They span 0.14 eV, or 18% of their mean size.", "parts_in_r²SCAN_eV": {"initial_state": 0.62, "screening": 0.18}, "alignment_and_images_included_in_r²SCAN_eV": 0.12, "reference_sites_in_r²SCAN": [{"neighbours": "4 Ge at 2.42 to 2.43 Å", "Bader_charge_e": 0.34}]}, {"line": "N 1s", "atom": "N2", "which": "the defect's own N", "neighbours_in_r²SCAN": "3 Ge at 2.08 to 2.09 Å and 1 Ga at 2.18 Å", "Bader_charge_in_r²SCAN_e": -1.34, "against": "the line of N_Ge(-1) in the same crystal", "note": "With the hole the lowest empty level lies only 0.08 eV in r²SCAN above the highest filled one, at this k-point, and the far atoms feel only part of the charge that they do of a hole in the perfect crystal (57% in r²SCAN and 74% in HSE06). So some charge may have fallen towards that hole, or another final state may lie close by, and this shift is less sure.", "shift_eV": {"r²SCAN": 1.27, "HSE06": 1.34}, "no_value": {"PBEsol": "With the core hole, a level was partly filled."}, "agreement_between_methods": "The two methods agree on the sign. They span 0.07 eV, or 5% of their mean size.", "parts_in_r²SCAN_eV": {"initial_state": 1.53, "screening": -0.26}, "alignment_and_images_included_in_r²SCAN_eV": 0.14, "reference_sites_in_r²SCAN": [{"neighbours": "3 Ge at 1.94 to 1.95 Å", "Bader_charge_e": -1.38}]}, {"line": "Ge 2p", "atom": "Ge4", "which": "the Ge whose bonds the defect changes most, or one of several such, which is on or near a site of its own, 2.1 Å from the nearest part of the defect", "neighbours_in_r²SCAN": "1 N at 2.08 Å and 3 Ge at 2.50 to 2.52 Å", "Bader_charge_in_r²SCAN_e": 0.39, "against": "the line of Ge in the perfect crystal", "note": "With the hole the lowest empty level lies only 0.10 eV in r²SCAN above the highest filled one, at this k-point. So some charge may have fallen towards that hole, or another final state may lie close by, and this shift is less sure.", "shift_eV": {"r²SCAN": 0.64, "HSE06": 0.7}, "no_value": {"PBEsol": "With the core hole, holes spilt into the valence band."}, "agreement_between_methods": "The two methods agree on the sign. They span 0.06 eV, or 9% of their mean size.", "parts_in_r²SCAN_eV": {"initial_state": 0.56, "screening": 0.08}, "alignment_and_images_included_in_r²SCAN_eV": -0.03, "reference_sites_in_r²SCAN": [{"neighbours": "4 Ge at 2.45 Å", "Bader_charge_e": 0.0}]}], "structure_in_r²SCAN": {"shape": "One Ga lies 0.36 Å from a 4-fold site of Ge, with 1 N at 2.18 Å and 3 Ge at 2.48 to 2.49 Å. One N lies on a 4-fold site of Ge, with 3 Ge at 2.08 to 2.09 Å and 1 Ga at 2.18 Å. Those two atoms are 2.18 Å apart.", "largest_force_eV_per_Å": 0.02, "triplet_above_the_closed_shell_at_this_structure_and_k_point_eV": 0.49, "references": {"Ga_Ge(-1)": "One Ga lies on a 4-fold site of Ge, with 4 Ge at 2.42 to 2.43 Å.", "N_Ge(-1)": "One N lies 0.86 Å from a 4-fold site of Ge, with 3 Ge at 1.94 to 1.95 Å."}, "primitive_cell_Å": ["0.0000 2.8289 -2.8289", "-2.8285 -2.8288 0.0000", "0.0000 2.8289 2.8289"], "supercell_matrix": [[3, 6, 3], [3, 0, 3], [3, 0, -3]], "nearest_image_Å": 17}, "run_times": ["r²SCAN relaxation in VASP, with core levels and a triplet's single point, 3 runs (216 atoms): 1,368 to 1,962 s each on 16 vCPUs (AMD EPYC).", "r²SCAN relaxation of the perfect cell in VASP, with core levels (216 atoms): 403 s on 16 vCPUs (AMD EPYC).", "r²SCAN single point in VASP, and its Bader charges in critic2, 4 runs (216 atoms): 897 to 1,394 s each on 16 vCPUs (AMD EPYC).", "r²SCAN single points without a core hole and with each, in VASP, from a semilocal warm-up, 5 runs (216 atoms): 1,043 to 1,969 s each on 16 vCPUs (AMD EPYC).", "HSE06 single point without a core hole, in VASP, from a semilocal warm-up, 6 runs (216 atoms): 1,335 to 3,168 s each on 16 vCPUs (AMD EPYC, Intel Xeon).", "HSE06 single point with a core hole, in VASP, from a semilocal warm-up, 6 runs (216 atoms): 1,690 to 2,719 s each on 16 vCPUs (AMD EPYC, Intel Xeon).", "PBEsol single points without a core hole and with each, in VASP, from a semilocal warm-up, 5 runs (216 atoms): 379 to 1,415 s each on 16 vCPUs (AMD EPYC).", "PBEsol single point without a core hole, in VASP, from a semilocal warm-up (216 atoms): 180 s on 16 vCPUs (AMD EPYC)."]}